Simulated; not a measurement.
{"formula": "HgZn2Se3", "space_group": "Cc", "property": "surface energy and band edges", "of": {"face": "(1 1 0)", "terminations": ["Se, with Zn at 0.13 Å and Se at 0.98 Å beneath it as cut", "Hg, with Se at 0.24 Å and Hg at 1.03 Å beneath it as cut"]}, "method": {"name": "r²SCAN+rVV10 on a slab", "program": "dft"}, "notes": ["The cut breaks 6.0 Hg–Se (2.65 to 2.66 Å) and 4.0 Zn–Se (2.43 to 2.46 Å) bonds per nm², for the two new faces together.", "The slab's two sides differ, so its energy and stress are their means, and any pair of numbers is in the order of the terminations.", "The slab is bare and stoichiometric. A learned potential (PET-OMat) chose its cut.", "The values leave out spin–orbit coupling.", "The remaining notes are on the crystal's structure and ground state.", "Without spin–orbit coupling, a narrow gap in r²SCAN+rVV10 of a compound of Sb, Te, Hg or Tl can be too wide as well as too narrow.", "With spin–orbit coupling a gap in r²SCAN+rVV10 is usually too narrow, so it needn't be nearer the real one than the gap without."], "caution": "Some of these results are doubtful; see the notes after them.", "structure": {"cell": {"a": 7.094, "b": 12.335, "c": 7.073, "beta": 109.09}, "sites": [["Hg", "4a", 0, 0.0873, 0], ["Zn", "4a", 0.0025, 0.417, 0.0037], ["Zn", "4a", 0.0034, 0.2545, 0.5056], ["Se", "4a", 0.1055, 0.4184, 0.3698], ["Se", "4a", 0.1379, 0.2629, 0.8726], ["Se", "4a", 0.1405, 0.0947, 0.3961]], "relaxed_in": "r²SCAN+rVV10", "starting_structure": "a calculated one from the Alexandria database", "slab": {"atoms": 36, "thickness_A": 17.7, "surface_cell": {"a": 7.07, "b": 7.11, "gamma": 99.4}}}, "values": {"mean_surface_energy_J_per_m2": null, "ionisation_energy_eV": null, "electron_affinity_eV": null}, "ground_state": {"method": "r²SCAN+rVV10", "program": "dft", "energy_above_hull_meV_per_atom": 15, "magnetic_order": "none"}, "notes_on_the_results": {"notes": ["As cut, the slab has an electric field inside, from a polar cut or from charge that passes between its sides, and it wasn't relaxed. Another termination of this face needn't have one. Such a field tilts a slab's levels, and makes its energy depend on its thickness. So its figures are unreliable, and none is given as a value."], "on_the_method": {"known_error": "None applies, since it gives no value."}}, "run_times": {"this_property": ["The learned potential PET-OMat, first guess at the structure, which DFT may not use (12 atoms): 9 s on 4 vCPUs (AMD EPYC).", "The learned potential PET-OMat, screening and relaxations of candidate slabs, 4 runs (at most 128 atoms): from 47 s (1 face) to 4.0 min (14 faces) on 16 vCPUs, summing to 8.6 min.", "r²SCAN+rVV10 relaxation in a fixed cell, 6 runs (cell with vacuum): from 53 s (24 atoms, 16 k-points, 5 steps) to 5.5 min (96 atoms, 8 k-points, 4 steps) on 16 vCPUs (AMD EPYC), summing to 13 min.", "r²SCAN+rVV10 single point, 17 runs: from 19 s (12 atoms, 136 k-points) to 3.3 min (96 atoms, 8 k-points, cell with vacuum) on 16 vCPUs (AMD EPYC), summing to 27 min.", "r²SCAN+rVV10 single point, 3 runs: from 43 s (12 atoms, 96 k-points) to 63 s (24 atoms, 9 k-points, cell with vacuum) on 4 vCPUs (AMD EPYC), summing to 2.5 min.", "r²SCAN+rVV10 single point with band energies, 3 runs (cell with vacuum): from 2.1 min (36 atoms, 16 k-points, bands at 20 k-points) to 5.6 min (96 atoms, 9 k-points, bands at 12 k-points) on 16 vCPUs (AMD EPYC), summing to 13 min.", "r²SCAN+rVV10 single point with band energies (12 atoms, 4×4×4 k-mesh, bands at 1 k-point): 27 s on 4 vCPUs (AMD EPYC).", "HSE06 single point (12 atoms, 4×4×4 k-mesh): 26 s on 16 vCPUs (AMD EPYC).", "HSE06 single point, 2 runs (cell with vacuum): 12 min (24 atoms, 9 k-points) and 83 min (60 atoms, 3 k-points) on 16 vCPUs (AMD EPYC).", "HSE06 single point (60 atoms, 4 k-points, cell with vacuum): 60 min on 32 vCPUs (AMD EPYC).", "Together these used 74 vCPU-hours.", "These runs were for 5 cuts of its faces together."]}}